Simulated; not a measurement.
{"formula": "Fr3NaCd2F9", "space_group": "P-3m1", "property": "relaxed structure and formation energy", "method": {"name": "r²SCAN", "program": "dft", "known_error": "On oxides and halides in our tests, it missed measured formation enthalpies by 0.07 eV per atom and volumes by 1% on average."}, "notes": ["A learned potential took the relaxation's first steps, and DFT finished it. No distortion of lower symmetry was looked for, except any that an order of spins or orbitals brings, so the crystal may be unstable against one.", "The values with spin–orbit coupling rest on a further run, with no atom moved and the spins started along c. All the others leave it out.", "The hull is built from a list of measured and predicted phases of these elements, in the same method. Most of those were relaxed by a learned potential and then loosely by DFT, which in a few left the potential's cell as it was.", "The states at the Fermi level are averaged over about 0.1 eV.", "A label such as Fr1 counts that element's sites, in the structure's order.", "The formation energy is relative to bcc Fr (a calculated form, as the solid has never been made), bcc Na, hcp Cd and F₂ molecules.", "Our list of phases has no other structure of this formula, so none was compared.", "Nearly all the compounds of Fr from which the hull is built are copies of like elements' compounds, so a missing competing phase is likelier than usual.", "Francium has no stable isotope, so this crystal is radioactive.", "Without a U, r²SCAN can turn an insulating oxide or halide with moments into a metal.", "r²SCAN can give a metal moments that are too large, or that the real one lacks, and can choose the wrong order."], "caution": "Some of these results are doubtful; see the notes after them.", "structure": {"cell": {"a": 6.372, "c": 7.83}, "sites": [["Fr", "1a", 0, 0, 0], ["Fr", "2d", "1/3", "2/3", 0.3445], ["Na", "1b", 0, 0, 0.5], ["Cd", "2d", "1/3", "2/3", 0.8366], ["F", "3e", 0.5, 0, 0], ["F", "6i", 0.1719, 0.8281, 0.6796]], "relaxed_in": "r²SCAN", "before_relaxation": {"source": "a guess, made by putting other elements into another crystal's structure, with its cell estimated from like compounds, by learned potentials and a fit to DFT's volumes", "space_group": "P-3m1", "cell": {"a": 6.403, "c": 7.866}, "sites": [["Fr", "1a", 0, 0, 0], ["Fr", "2d", "1/3", "2/3", 0.3484], ["Na", "1b", 0, 0, 0.5], ["Cd", "2d", "1/3", "2/3", 0.8352], ["F", "3e", 0.5, 0, 0], ["F", "6i", 0.1699, 0.8301, 0.6763]]}}, "values": {"formation_energy_eV_per_atom": -2.579, "energy_above_hull_meV_per_atom": 5, "band_gap_eV": 0.0, "states_at_fermi_level_per_eV_per_atom": 0.24, "unenhanced_sommerfeld_coefficient_mJ_per_K2_per_mol_of_atoms": 0.57, "density_g_per_cm3": 6.56, "volume_Å3_per_atom": 18.36, "magnetic_order": "ferromagnetic", "kind_of_order_is_decided_in_this_method": false, "net_moment_μB_per_formula_unit": 1.0, "formation_energy_with_spin_orbit_eV_per_atom": -2.579, "band_gap_with_spin_orbit_eV": 0.0, "states_at_fermi_level_with_spin_orbit_per_eV_per_atom": 0.41, "dimensions_of_bonding": 3, "is_polar": false, "nearest_neighbours_Å": {"Cd–F": 2.16, "Na–F": 2.36, "Fr–F": 3.15}, "neighbours": {"Fr1": "12 F (6 at 3.15 and 6 at 3.19 Å) [FrF₁₂ cuboctahedron]", "Fr2": "12 F (3 at 3.17, 6 at 3.19 and 3 at 3.26 Å) [FrF₁₂ cuboctahedron]", "Na": "6 F at 2.36 Å [NaF₆ octahedron]", "Cd": "6 F (3 at 2.16 and 3 at 2.24 Å) [CdF₆ octahedron]", "F1": "2 Cd at 2.24 Å (180° apart) and 4 Fr (2 at 3.19 and 2 at 3.26 Å)", "F2": "1 Cd at 2.16 Å, 1 Na at 2.36 Å and 4 Fr (1 at 3.15, 1 at 3.17 and 2 at 3.19 Å)"}, "shortest_distances_of_other_pairs_Å": {"Fr–Cd": 3.85, "Fr–Na": 3.88}, "lowest_mixture_of_other_formulas": [{"formula": "Fr4NaCd3F12", "space_group": "Im-3m", "share_of_atoms": 0.889, "formation_energy_eV_per_atom": -2.61, "structure_is_by_analogy": true}, {"formula": "FrF2", "space_group": "I4/mmm", "share_of_atoms": 0.067, "formation_energy_eV_per_atom": -1.992, "structure_is_by_analogy": true}, {"formula": "NaF", "space_group": "Fm-3m", "share_of_atoms": 0.044, "formation_energy_eV_per_atom": -2.951, "structure_is_from": "the Materials Project"}], "energy_above_that_mixture_meV_per_atom": 5}, "notes_on_the_results": {"notes": ["Through its 6 F, Na shares corners with 6 Cd. Through its 6 F, Cd shares corners with 3 Na and 3 Cd (Cd–F–Cd 180°). That count leaves out Fr.", "The relaxed crystal is itself among the listed phases, one built by analogy with a form of Cs₃NaCd₂F₉.", "The magnetic order is undecided, since a rougher run with opposed spins, which are slight within the atomic spheres, ended near or below parallel spins and wasn't followed up.", "Its Fermi level lies about 0.1 eV below a gap of about 5.0 eV, with 1 hole between them for every 15 atoms."]}, "run_times": {"relaxation_and_ground_state": ["The learned potential PET-MAD, first guess at the structure, which DFT may not use (15 atoms): 16 s on 4 vCPUs (AMD EPYC).", "r²SCAN single point, 6 runs (15 atoms): from 20 s (100 k-points, light settings) to 2.4 min (100 k-points, spin-polarised, light settings) on 4 vCPUs (Intel Xeon), summing to 5.8 min.", "r²SCAN single point, 6 runs: from 17 s (30 atoms, 50 k-points, spin-polarised, light settings) to 76 s (30 atoms, 72 k-points, spin-polarised, light settings) on 16 vCPUs (Intel Xeon), summing to 5.0 min.", "r²SCAN relaxation (15 atoms, 144 k-points, spin-polarised, 6 steps): 78 s on 16 vCPUs (AMD EPYC).", "r²SCAN single point with band energies, 2 runs (15 atoms, 448 k-points, spin-polarised): 53 s (bands at 18 k-points) and 59 s (bands at 117 k-points) on 16 vCPUs (Intel Xeon).", "r²SCAN single point with density of states (15 atoms, 100 k-points, 800-point k-mesh for the density of states, spin-polarised): 48 s on 16 vCPUs (Intel Xeon).", "r²SCAN+SOC single point with density of states (15 atoms, 100 k-points, 800-point k-mesh for the density of states): 4.8 min on 16 vCPUs (Intel Xeon).", "Together these used 4.1 vCPU-hours."]}}